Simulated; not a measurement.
{"formula": "HgCd3Se4", "space_group": "Pmn2_1", "property": "point defect", "of": {"defect": "interstitial H"}, "method": {"name": "HSE06 supercell at one k-point, with the atoms held where r²SCAN+rVV10 left them after a search in PBEsol, and corrected for its size", "program": "VASP 6.6.1, with our DFT code for the band gap and the permittivities, and pydefect 0.10.1 for the correction", "known_error": "Hydrogen's levels were 0.09 eV from measured ones on average in eight semiconductors."}, "notes": ["Charges from +1 to −1 were calculated, in a supercell of 48 atoms whose images lie 10.3 Å apart. There, at one mean-value k-point, away from Γ, VASP relaxed eleven defect structures with PBEsol, and then, with r²SCAN+rVV10, the best at each charge that the defect held. A relaxation stops, often at its first step in the second functional, once it is predicted to gain under 4 meV more in the first or 8 meV in the second, and that gain is counted. One that runs out of steps may have up to 50 meV left. The size correction (after Kumagai and Oba) uses a static permittivity of 11.6 to 12.4 by axis.", "Only its likeliest places were calculated, so a lower one may have been missed. Only the nearest neighbours are listed, so longer bonds may be left out.", "A shallow level's depth isn't the hybrid's own, since the model takes its mass and permittivity from the study in r²SCAN.", "The remaining notes are on the crystal's structure and ground state.", "Without spin–orbit coupling, a narrow gap in r²SCAN+rVV10 of a compound of Sb, Te, Hg or Tl can be too wide as well as too narrow.", "With spin–orbit coupling a gap in r²SCAN+rVV10 is usually too narrow, so it needn't be nearer the real one than the gap without."], "caution": "Some of these results are doubtful; see the notes after them.", "structure": {"cell": {"a": 8.643, "b": 7.488, "c": 7.061}, "sites": [["Hg", "2a", 0, 0.1661, 0], ["Cd", "2a", 0, 0.8335, 0.5008], ["Cd", "4b", 0.25, 0.6665, 0.0006], ["Se", "2a", 0, 0.1665, 0.6222], ["Se", "2a", 0, 0.8311, 0.1261], ["Se", "4b", 0.2485, 0.6658, 0.626]], "relaxed_in": "r²SCAN+rVV10", "starting_structure": "a calculated one from the Alexandria database"}, "values": {"host_band_gap_eV": 1.14, "stable_charges": [1, 0], "transition_levels": [{"charges": "+1/0", "above_valence_band_eV": 1.14, "below_conduction_band_eV": 0.0, "kind": "shallow donor"}]}, "ground_state": {"method": "r²SCAN+rVV10", "program": "our DFT code", "energy_above_hull_meV_per_atom": 11, "magnetic_order": "none"}, "notes_on_the_results": {"notes": ["VASP then ran HSE06 on three of the defect's structures and on the perfect cell, with the atoms held. Those are the states that were stable in r²SCAN or might become so, and the hybrid hasn't tested any other charge. The valence-band top is the perfect cell's highest level, moved by r²SCAN's step from its k-point to the true top, and the gap of 1.1 eV is HSE06's by our DFT code. These values leave out spin–orbit coupling, which narrows the ground state's gap by 0.11 eV.", "As the Fermi level rises through the gap, the defect's charge goes from +1 to 0. (+1/0) is shallow: no deeper state of its electron was found, and a hydrogen-like model with a calculated band mass of 0.088 free-electron masses binds it by under 0.01 eV. No negative state was found to be stable in the gap (though the crossing (+1/−1) lies only 0.45 eV inside the conduction band).", "Counting from the valence-band top, the study from r²SCAN+rVV10's energies, in the same gap, has (+1/0) shallow, under 0.01 eV from the conduction-band bottom by a hydrogen-like model.", "At a charge of +1, it has 1 Se at 1.44 Å, and one Cd atom has moved 0.8 Å away from it.", "In HSE06 some of the charge is in a band at a charge of 0, so that state is left out.", "These further numbers aren't settled. A state at a charge of 0 isn't counted, since some of the charge is in a band. If it is counted, then by HSE06's own states, at +1, 0 and −1, (+1/0) lies 1.12 eV inside the conduction band. The energy of so spread an electron depends on the cell. At its one k-point, the perfect crystal's lowest empty level lies 1.40 eV above the conduction-band bottom, and the electron gains up to 0.10 eV by exchange with itself.", "Another form of this crystal is 1 meV per atom lower, so this one may be unstable to a distortion that this supercell can't hold.", "The remaining notes are on the crystal's structure and ground state.", "The ground state's band edges weren't searched for again with spin–orbit coupling, so its gap with that may be too wide."]}, "run_times": {"this_property": ["Our DFT code, r²SCAN single point, 2 runs (16 atoms): 14 s (24 k-points) and 29 s (96 k-points) on 4 vCPUs (AMD EPYC).", "Our DFT code, r²SCAN single point with band energies (16 atoms, 54 k-points, bands at 90 k-points): 44 s on 16 vCPUs (AMD EPYC).", "Our DFT code, r²SCAN single point with band energies (16 atoms, 54 k-points, bands at 4 k-points): 20 s on 4 vCPUs (AMD EPYC).", "Our DFT code, HSE06 single point (16 atoms, 36 k-points): 2.6 min on 32 vCPUs (AMD EPYC).", "Our DFT code, r²SCAN single point with band energies (16 atoms, 54 k-points, bands at 4 k-points): 40 s on 4 vCPUs (AMD EPYC).", "Our DFT code, r²SCAN DFPT Γ-point phonons, permittivity and Born charges with their ground state (16 atoms, 96 k-points, further k-points of its own for the field's response): 5.3 min on 16 vCPUs (AMD EPYC).", "pydefect, finite-size charge corrections, 13 runs: 2 to 3 s each on 4 vCPUs (AMD EPYC), summing to 30 s.", "Its runs, timed or not, include those on the perfect crystal, and the semilocal search for the defect's structures."]}}